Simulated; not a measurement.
{"formula": "MgSi2B12", "space_group": "Pnma", "property": "point defect", "of": {"defect": "Sb on Si's site", "site": ["Si", "4c", 0.4155, 0.25, 0.1012]}, "method": {"name": "r²SCAN supercell at one k-point, searched from several starting structures in PBEsol, corrected for its size, and set against HSE06's band edges", "program": "VASP 6.6.1, with our DFT code for the band edges and the permittivity, and pydefect 0.10.1 for the correction"}, "notes": ["Charges from +1 to −1 were calculated, in a supercell of 120 atoms whose images lie 10.4 Å apart. There, at one mean-value k-point, away from Γ, VASP relaxed eleven defect structures with PBEsol, and then, with r²SCAN, the best at each charge that the defect held. A relaxation stops, often at its first step in the second functional, once it is predicted to gain under 4 meV more in the first or 8 meV in the second, and that gain is counted. One that runs out of steps may have up to 50 meV left. The size correction (after Kumagai and Oba) uses a static permittivity of 9.2 to 11.9 by axis. Of two sites it is on the one that is lowest at a charge of +1, by 0.38 eV in PBEsol. Its other charges were started only there, and on another site its levels may differ.", "The remaining notes are on the crystal's structure and ground state.", "The gap in r²SCAN is typically 20 to 30% too narrow, by our tests."], "caution": "Some of these results are doubtful; see the notes after them.", "values": {"host_band_gap_eV": 2.64, "stable_charges": [1, 0], "further_charges_may_be_stable": true, "transition_levels": [{"charges": "+1/0", "above_valence_band_eV": 2.55, "below_conduction_band_eV": 0.09, "kind": "shallow donor"}], "formation_energy_with_fermi_level_at_valence_band_top_eV": {"+1": -0.39, "0": 2.16}, "formation_energy_with_fermi_level_in_mid_gap_eV": 0.93, "growth_for_these_energies": {"favours_the_defect": "most", "chemical_potentials_from_elements_at_0_K_eV": {"Sb": 0.0, "Si": -0.33}, "in_equilibrium_with": ["elemental Sb", "solid MgB₇ from the Materials Project", "solid Mg₂B₂₅ (structure by analogy)"]}}, "structure": {"cell": {"a": 11.003, "b": 6.113, "c": 8.377}, "sites": [["Mg", "4c", 0.0709, 0.25, 0.1589], ["Si", "4c", 0.0817, 0.25, 0.8679], ["Si", "4c", 0.4155, 0.25, 0.1012], ["B", "4c", 0.1007, 0.25, 0.4454], ["B", "4c", 0.1534, 0.25, 0.6487], ["B", "4c", 0.3526, 0.25, 0.3454], ["B", "4c", 0.403, 0.25, 0.5569], ["B", "8d", 0.1693, 0.5148, 0.9668], ["B", "8d", 0.1728, 0.017, 0.5301], ["B", "8d", 0.2082, 0.5919, 0.1662], ["B", "8d", 0.213, 0.091, 0.3335]], "relaxed_in": "r²SCAN", "starting_structure": "a measured one from the Crystallography Open Database"}, "ground_state": {"method": "r²SCAN", "program": "our DFT code", "energy_above_hull_meV_per_atom": 0, "magnetic_order": "none"}, "notes_on_the_results": {"notes": ["Aligned by the mean electrostatic potential, HSE06's valence-band top lies 0.44 eV below r²SCAN's, and its conduction-band bottom 0.08 eV above r²SCAN's, whose gap is 2.11 eV with the supercell's settings. Unless it is said below, a deep level stays put while those edges move, so its depth changes by that edge's shift.", "The level (+1/0) is shallow: no deeper state of its electron was found by a search that began in PBEsol, and a hydrogen-like model with a calculated band mass of 0.69 free-electron masses binds it by roughly 0.093 eV.", "At a charge of +1, it has 4 B at 2.13 to 2.28 Å, where Si had 4 B at 1.99 to 2.16 Å.", "At a charge of −1 the extra electrons spread widely from each of the search's usual starting structures that settled in PBEsol, whose conduction band lies too low. So four distorted starting structures were relaxed again at a k-point where that band lies 0.43 eV higher. None gave a settled structure with those electrons localised in the gap. A DX centre isn't ruled out.", "With the Fermi level less than 0.39 eV above the valence-band top its energy is below zero, so it would form until it had pushed the Fermi level back.", "Only the nearest neighbours are listed, so longer bonds may be left out. HSE06 often makes so wide a gap too narrow, by a few tenths of an eV or, in the widest, by over 2 eV, so levels may lie further from one edge or both than is given, and one just inside the true gap may be missed. The edges' error also passes into the formation energies of charged states, and of those with a shallow or localised carrier."], "on_the_method": {"known_error": "Twenty donors' levels were 0.15 eV from measured ones on average, but the seven deeper than 0.1 eV were 0.4 off and the worst 1.4; formation energies were 0.5 eV off for Schottky and Frenkel pairs, nearly all in halides, and a like calculation of neutral oxygen vacancies was 0.8 eV off."}}, "run_times": {"this_property": ["Our DFT code, r²SCAN single point (60 atoms, 16 k-points): 11 s on 4 vCPUs (AMD EPYC).", "Our DFT code, HSE06 single point with band energies (60 atoms, 16 k-points, bands at 4 k-points): 3.1 min on 32 vCPUs (AMD EPYC).", "Our DFT code, r²SCAN single point with band energies (60 atoms, 54 k-points, bands at 4 k-points): 25 s on 16 vCPUs (Intel Xeon).", "Our DFT code, r²SCAN DFPT Γ-point phonons, permittivity and Born charges with their ground state (60 atoms, 36 k-points, further k-points of its own for the field's response): 2.7 min on 16 vCPUs (Intel Xeon).", "pydefect, finite-size charge corrections, 10 runs: 3 s each on 4 vCPUs, summing to 30 s.", "Its runs, timed or not, include those on the perfect crystal, and any on an element, but not those behind its hull of competing phases."]}}